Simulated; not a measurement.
{"formula": "Zr3Ti2Cu3", "space_group": "Immm", "property": "a calculation that gave no result", "of": {"calculation": "magnetocrystalline anisotropy", "settings": {"functional": "r2SCAN", "self-consistent": false}}, "method": {"name": "magnetocrystalline anisotropy, for the crystal as relaxed in r²SCAN", "program": "dft"}, "notes": ["The remaining notes are on the crystal's structure and ground state.", "r²SCAN can give a metal moments that are too large, or that the real one lacks, and can choose the wrong order."], "structure": {"cell": {"a": 3.23, "b": 4.552, "c": 18.857}, "sites": [["Zr", "2a", 0, 0, 0], ["Zr", "4j", 0.5, 0, 0.3768], ["Ti", "4i", 0, 0, 0.2413], ["Cu", "2c", 0.5, 0.5, 0], ["Cu", "4j", 0.5, 0, 0.1318]], "relaxed_in": "r²SCAN", "starting_structure": "a calculated one from the Alexandria database"}, "ground_state": {"method": "r²SCAN", "program": "dft", "energy_above_hull_meV_per_atom": 65, "magnetic_order": "ferrimagnetic"}, "notes_on_the_results": {"notes": ["The anisotropy is not settled, since the spins' response to spin–orbit coupling could not be solved."]}, "run_times": {"this_calculation": ["r²SCAN single point with force-theorem magnetic anisotropy, stopped by an error (8 atoms, 288 k-points, spin-polarised): 42 s on 16 vCPUs (Intel Xeon)."]}}